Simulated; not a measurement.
{"formula": "Ca2MgWN4", "space_group": "Pmn2_1", "property": "second-order optical susceptibility", "method": {"name": "r²SCAN perturbation theory to third order, for the electrons at low frequency with the ions held", "program": "The DFT code, with our own scripts for the figures over directions", "known_error": "In our tests on 17 crystals with gaps over 1.5 eV in r²SCAN, a main entry was typically 15% from the one measured with infrared light and at worst 3 times it, in NaNO₂, and small entries were far rougher."}, "notes": ["The response has local fields but no excitons, and keeps r²SCAN's own gap, which is about 3.1 eV on its k-mesh, though a mesh can miss the band edges.", "d is half of χ⁽²⁾, in Voigt's notation with x, y and z along a, b and c. Symmetry, and Kleinman's at low frequency, gives the entries that aren't listed, and all change sign in the inverted crystal.", "A powder's d is Kurtz and Perry's root mean square over orientations, which ignores phase matching. The largest d is a size, without its sign.", "Miller's ratio is the powder's d over the cube of the mean linear susceptibility.", "The values leave out spin–orbit coupling.", "The remaining notes are on the crystal's structure and ground state.", "The gap in r²SCAN is typically 20 to 30% too narrow, by our tests."], "structure": {"cell": {"a": 7.071, "b": 6.418, "c": 5.427}, "sites": [["Ca", "4b", 0.2471, 0.1762, 0], ["Mg", "2a", 0, 0.3476, 0.4828], ["W", "2a", 0, 0.6616, 0.9754], ["N", "2a", 0, 0.3936, 0.104], ["N", "2a", 0, 0.6379, 0.6376], ["N", "4b", 0.2273, 0.8069, 0.0517]], "relaxed_in": "r²SCAN", "starting_structure": "a calculated one from the Alexandria database"}, "values": {"powder_d_pm_per_V": 2.39, "largest_d_with_pump_and_harmonic_polarised_alike_pm_per_V": 2.95, "light_polarised_for_that_d": "along c", "d_pm_per_V": {"d33": -2.95, "d31": 2.61, "d32": 2.35}, "refractive_indices_for_light_polarised": {"along a": 2.184, "along b": 2.133, "along c": 2.17}, "miller_ratio_pm_per_V": 0.048}, "ground_state": {"method": "r²SCAN", "program": "dft", "energy_above_hull_meV_per_atom": 35, "magnetic_order": "none"}, "run_times": {"this_property": ["r²SCAN DFPT Raman tensors and χ⁽²⁾ with their ground state (16 atoms, 3×3×3 k-mesh, 48-point k-mesh for the density and further k-points of its own for the field's response): 81 s on 16 vCPUs (AMD EPYC)."]}}